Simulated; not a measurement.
{"formula": "GaSb", "space_group": "F-43m", "property": "a dopant's or impurity's charge states, levels and formation energy", "of": {"defect": "Zr on Ga's site"}, "series": ["Guests on Ga's site in GaSb (F-43m)", "Zr on Ga's site in different crystals"], "results": {"r²SCAN+rVV10": {"method": {"name": "r²SCAN+rVV10 supercell at one k-point, searched from several starting structures in PBEsol, with more supplied afterwards, corrected for its size, and set against HSE06's band edges, with the energies of the states that are stable or nearly so from a larger supercell of 128 atoms at four k-points", "program": "VASP 6.6.1 for the supercells and the alignment of the band edges, and our DFT code for the host's permittivities, gap in HSE06 and competing phases, with our own scripts for the search, the relaxations and the size correction", "known_error": "As it's run here, against 33 measured levels of 4d and 5d metals on a site (21 in Si or Ge), this method was 0.18 eV off on average, or 14% of the gap (35% at worst), and mostly too high, where guessing mid-gap is 26% off. Any that it didn't find in the gap (5) count as at its edge. That passed our mark. As it's run here, 16 levels of single donors were 0.12 eV from measured ones on average, or 39% of their mean depth. It gave no value for 4 more, which may be the harder ones. The tests of the method as it's run here weren't blind: the calculation, and our rules for which values count, were refined after results on those cases had been seen, though nothing was fitted to them. With earlier builds and no larger supercell, a blind test missed our pass mark on 20 donors, whose depths were 0.15 eV from measured ones on average (75% of the mean depth). Formation energies were checked only for 8 interstitial 3d metals in Si, and were 0.43 eV (16%) from measured ones on average, and mostly too low.", "formation_energies": "They are VASP's, all raised by 0.01 eV, which is our DFT code's difference from it on single points at a charge of 0, each with its own elements. That is because VASP's PAW files here are lighter."}, "values": {"host_band_gap_in_HSE06_eV": 0.88, "stable_charges": [1, 0, -1], "transition_levels": [{"charges": "+1/0", "above_valence_band_eV": 0.39, "below_conduction_band_eV": 0.49}, {"charges": "0/-1", "above_valence_band_eV": 0.71, "below_conduction_band_eV": 0.17}], "formation_energy_with_fermi_level_at_valence_band_top_eV": {"+1": 2.35, "0": 2.74, "-1": 3.45, "-2": 4.71}, "formation_energy_with_fermi_level_in_mid_gap_eV": 2.74, "growth_for_these_energies": {"favours_the_defect": "most", "chemical_potentials_from_elements_at_0_K_eV": {"Zr": -1.74, "Ga": -0.29}, "in_equilibrium_with": ["solid Zr₂GaSb₃ (structure by analogy)"]}, "unpaired_electrons": {"+1": 0, "0": 1, "-1": null}, "capture_of_a_carrier": {"check_of_the_relaxation_energy": {"method": "r²SCAN+rVV10 in VASP, on its own structures, corrected for each cell's size", "in_the_first_supercell_at_one_k_point_eV": 0.06, "in_128_atoms_with_four_k_points_eV": 0.05}, "charge_before": 1, "captures": "electron", "zero_phonon_line_eV": 0.49, "relaxation_energy_eV": 0.06, "mean_phonon_energy_meV": null, "huang_rhys_factor": null, "classical_barrier_to_nonradiative_capture_eV": null, "emission_peak_if_radiative_eV": 0.43, "emission_width_at_300_K_eV": 0.13}}, "bader_charges": {"method": "Bader's partition of r²SCAN+rVV10's density in our DFT code, on VASP's structures and spins, in units of e. They are usually much smaller than formal charges.", "by_the_cell's_charge": {"+1": {"guest": 1.56, "atom_that_it_replaces": 0.37, "nearest_neighbours": [{"element": "Ga", "count": 3, "mean_charge": 0.15, "in_the_perfect_crystal": 0.37}, {"element": "Sb", "count": 6, "mean_charge": -0.46, "in_the_perfect_crystal": -0.37}]}, "0": {"guest": 1.43, "atom_that_it_replaces": 0.37, "nearest_neighbours": [{"element": "Ga", "count": 3, "mean_charge": 0.16, "in_the_perfect_crystal": 0.37}, {"element": "Sb", "count": 6, "mean_charge": -0.48, "in_the_perfect_crystal": -0.37}]}, "−1": {"guest": 1.3, "atom_that_it_replaces": 0.37, "nearest_neighbours": [{"element": "Ga", "count": 3, "mean_charge": 0.16, "in_the_perfect_crystal": 0.37}, {"element": "Sb", "count": 6, "mean_charge": -0.5, "in_the_perfect_crystal": -0.37}]}}}, "second_code": {"method": "Our DFT code repeated the stable states in r²SCAN+rVV10 as single points on VASP's structures and spins, with its own PAW files and its own energies of the elements. It then searched each for a lower electronic state, with the spin free and the atoms held. The structures, the band edges, any change in a larger supercell and any hydrogen-like estimate are taken from the first calculation, so those aren't checked.", "levels_above_valence_band": {"(+1/0)": {"VASP_eV": 0.39, "dft_eV": 0.4, "difference_as_percent_of_the_gap": 0.6}, "(0/−1)": {"VASP_eV": 0.71, "dft_eV": 0.72, "difference_as_percent_of_the_gap": 0.5}}, "formation_energy_from_the_elements_in_mid_gap": {"VASP_eV": 1.28, "dft_eV": 1.28, "difference_as_percent": 0.5}, "search_by_charge": {"+1": "It found no state more than 0.05 eV lower.", "0": "It found no state more than 0.05 eV lower.", "−1": "It found no state more than 0.05 eV lower."}}, "g0w0": {"method": "Our DFT code ran G₀W₀ from r²SCAN, without spin–orbit coupling, on the host's own cell, with a k-mesh of 4×4×4, and on the defect's closed shells, with the supercell's 54 sites and one k-point. A closed shell's quasiparticle gives the level with the atoms held, and our own code corrects that for the cell's size, taking its charge as a point. VASP's energy of the relaxation that follows is added where an electron leaves, and subtracted where one arrives. A level that takes several electrons at once is the mean of its steps. These levels weren't converged in the cell's size or checked against measurements, and a d or f level can depend strongly on the functional from which G₀W₀ starts.", "host's_gap_eV": 0.86, "levels": {"(+1/0)": {"r²SCAN+rVV10's_level_as_percent_of_HSE06's_gap": 44, "G₀W₀'s_level_above_its_valence_band_eV": 0.51, "as_percent_of_its_gap": 59, "steps": [{"from_charge": 1, "to_charge": 0, "G₀W₀'s_level_with_the_atoms_held_eV": 0.52, "r²SCAN+rVV10's_relaxation_energy_eV": 0.06, "change_in_a_larger_supercell_eV": 0.05}]}}}}, "HSE06": {"method": {"name": "HSE06 supercell at one k-point, with the atoms relaxed from where r²SCAN+rVV10 left them after a search in PBEsol, and from the structures that were supplied afterwards, and corrected for its size, with r²SCAN+rVV10's changes of energy in a larger supercell of 128 atoms at four k-points", "program": "Our DFT code, after the semilocal runs in VASP 6.6.1, with our own scripts for the search, the relaxations and the size correction", "known_error": "As it's run here, against 33 measured levels of 4d and 5d metals on a site (21 in Si or Ge), this method was 0.12 eV off on average, or 10% of the gap (32% at worst), and mostly too high, where guessing mid-gap is 26% off. Any that it didn't find in the gap (6) count as at its edge. That passed our mark. As it's run here, 19 levels of single donors were 0.10 eV from measured ones on average, or 32% of their mean depth. It gave no value for 1 more, which may be the harder ones. The tests of the method as it's run here weren't blind: the calculation, and our rules for which values count, were refined after results on those cases had been seen, though nothing was fitted to them. With an earlier build of VASP, no larger supercell and the atoms held, a blind test missed our pass mark on 20 donors, whose depths were 0.13 eV from measured ones on average (59% of the mean depth)."}, "values": {"host_band_gap_eV": 0.88, "stable_charges": [1, 0, -1], "transition_levels": [{"charges": "+1/0", "above_valence_band_eV": 0.48, "below_conduction_band_eV": 0.4}, {"charges": "0/-1", "above_valence_band_eV": 0.71, "below_conduction_band_eV": 0.17}]}}, "DD-RSH-CAM": {"method": {"name": "DD-RSH-CAM supercell at one k-point, with the atoms relaxed from where r²SCAN+rVV10 left them after a search in PBEsol, and from the structures that were supplied afterwards, and corrected for its size, with r²SCAN+rVV10's changes of energy in a larger supercell of 128 atoms at four k-points", "program": "Our DFT code, after the semilocal runs in VASP 6.6.1, with our own scripts for the search, the relaxations and the size correction", "known_error": "As it's run here, against 31 measured levels of 4d and 5d metals on a site (21 in Si or Ge), this method was 0.17 eV off on average, or 13% of the gap (32% at worst), and mostly too high, where guessing mid-gap is 25% off. Any that it didn't find in the gap (6) count as at its edge. That passed our mark. It gave no value for 2 more. As it's run here, 20 levels of single donors were 0.15 eV from measured ones on average, or 50% of their mean depth, and mostly too deep. The tests of the method as it's run here weren't blind: the calculation, and our rules for which values count, were refined after results on those cases had been seen, though nothing was fitted to them. With an earlier build of VASP, no larger supercell and the atoms held, a blind test missed our pass mark on 17 donors, whose depths were 0.19 eV from measured ones on average (79% of the mean depth)."}, "values": {"host_band_gap_eV": 1.01, "stable_charges": [1, 0, -1], "transition_levels": [{"charges": "+1/0", "above_valence_band_eV": 0.33, "below_conduction_band_eV": 0.68}, {"charges": "0/-1", "above_valence_band_eV": 0.67, "below_conduction_band_eV": 0.34}], "capture_of_a_carrier": {"check_of_the_relaxation_energy": {"method": "r²SCAN+rVV10 in VASP, on its own structures, corrected for each cell's size", "in_the_first_supercell_at_one_k_point_eV": 0.07, "in_128_atoms_with_four_k_points_eV": 0.06}, "charge_before": -1, "captures": "hole", "zero_phonon_line_eV": 0.67, "relaxation_energy_eV": 0.06, "mean_phonon_energy_meV": null, "huang_rhys_factor": null, "classical_barrier_to_nonradiative_capture_eV": null, "emission_peak_if_radiative_eV": 0.61, "emission_width_at_300_K_eV": 0.14}}}}, "formation_energy_from_the_elements_in_mid_gap": {"about": "The guest comes from its element at 0 K, and any atom that it replaces returns to its own, so no compound limits their chemical potentials. The Fermi level is in the middle of HSE06's gap, and each method has its own lowest charge there. The elements have r²SCAN's structures and magnetic orders in each method, but for weak moments and moves worth under 0.05 eV, and any change that r²SCAN found in a larger supercell is added in each, unless the notes on HSE06 say otherwise. Unless it's noted otherwise, the r²SCAN and rev-vdW-DF2 values are VASP's, shifted by our DFT code's difference from it on single points in r²SCAN. The HSE06 value comes from the same code and supercells as its levels, with no dispersion forces. The rev-vdW-DF2 value comes from single points in VASP on r²SCAN's structures and spins, at each charge within 0.5 eV of the lowest in r²SCAN. HSE06's and rev-vdW-DF2's formation energies haven't been checked against measurements. The charge in mid-gap is 0 in r²SCAN+rVV10, +1 in HSE06, +1 in rev-vdW-DF2. HSE06's value rests on elemental Zr, and a hybrid is poorly suited to a metal with partly filled d bands.", "r²SCAN+rVV10": {"program": "VASP, shifted towards our DFT code", "charge": 0, "energy_eV": 1.28}, "HSE06": {"program": "our DFT code", "charge": 1, "energy_eV": 1.43, "by_charge_with_fermi_level_at_valence_band_top_eV": {"+1": 0.99, "0": 1.47, "−1": 2.18}}, "rev-vdW-DF2": {"program": "VASP, shifted towards our DFT code", "charge": 1, "energy_eV": 1.05}, "agreement": {"on_the_sign": "they agree", "spread_eV": 0.38, "spread_as_percent_of_the_mean_size": 30}}, "explaining_quantities": {"about": "These are for the first supercell, and the charges that came out stable, except those whose energy is only an estimate. Each functional relaxes from the last one's structure, and stops once it's predicted to gain under 8 meV more (16 in r²SCAN, after its first step), so distances may be a few hundredths of an Å off its own minimum, or still the last one's. One k-point can split bonds that should be equal, by as much as 6% for a soft centre in a narrow gap, and so a splitting of that size doesn't show a real distortion. A guest's move off its site may be false too. Orbitals are Kohn–Sham ones at the supercell's one k-point, which misses the band edges, and count from that functional's own valence-band top with no correction for the cell's charge, so they aren't transition levels. The nearest atoms needn't all be bonded.", "host_band_edges_on_r²SCAN+rVV10's_structure_with_the_mean_potentials_aligned": {"r²SCAN+rVV10": {"valence_band_top_eV": 0.0, "conduction_band_bottom_eV": 0.5}, "HSE06": {"valence_band_top_eV": -0.2, "conduction_band_bottom_eV": 0.67}}, "host_static_permittivity_in_r²SCAN_principal_values": [16.3, 16.3, 16.3], "r²SCAN+rVV10": {"moments_and_shares": "within VASP's atomic spheres", "nearest_atoms_of_the_replaced_atom_Å": {"Sb": [2.64, 2.64, 2.64, 2.64]}, "by_charge": {"+1": {"nearest_atoms_Å": {"Ga": [2.86, 2.86, 2.91], "Sb": [2.89, 2.9, 2.94, 3.13, 3.18, 3.18]}, "guest_off_its_site_Å": 2.45, "largest_move_of_a_host_atom_Å": 0.42, "the_cell's_moment_μB": 0, "highest_filled_orbital": {"eV": -0.15, "percent_on_the_guest": 6}, "lowest_empty_orbital": {"eV": 0.37, "percent_on_the_guest": 54}}, "0": {"nearest_atoms_Å": {"Ga": [2.81, 2.88, 2.89], "Sb": [2.89, 2.89, 2.97, 3.1, 3.2, 3.21]}, "guest_off_its_site_Å": 2.45, "largest_move_of_a_host_atom_Å": 0.47, "the_cell's_moment_μB": 1, "moment_on_the_guest_μB": 0.45, "highest_filled_orbital": {"eV": 0.1, "percent_on_the_guest": 50}, "lowest_empty_orbital": {"eV": 0.66, "percent_on_the_guest": 48}}, "-1": {"is_settled": false, "nearest_atoms_Å": {"Ga": [2.81, 2.83, 2.84], "Sb": [2.91, 2.91, 2.94, 3.18, 3.18, 3.19]}, "guest_off_its_site_Å": 2.45, "largest_move_of_a_host_atom_Å": 0.5, "the_cell's_moment_μB": 2, "moment_on_the_guest_μB": 0.76, "highest_filled_orbital": {"eV": 0.45, "percent_on_the_guest": 44}, "lowest_empty_orbital": {"eV": 0.95, "percent_on_the_guest": 34}}}}, "HSE06": {"moments_and_shares": "Hirshfeld's and Voronoi's, in our DFT code", "nearest_atoms_of_the_replaced_atom_Å": {"Sb": [2.64, 2.64, 2.64, 2.64]}, "by_charge": {"+1": {"nearest_atoms_Å": {"Sb": [2.79, 2.79, 2.8, 2.83]}, "guest_off_its_site_Å": 0.33, "largest_move_of_a_host_atom_Å": 0.3, "the_cell's_moment_μB": 0, "highest_filled_orbital": {"eV": -0.34, "percent_on_the_guest": 4}, "lowest_empty_orbital": {"eV": 1.02, "percent_on_the_guest": 54}}, "0": {"nearest_atoms_Å": {"Ga": [2.83, 2.89, 2.9], "Sb": [2.87, 2.87, 2.95, 3.09, 3.19, 3.2]}, "guest_off_its_site_Å": 2.44, "largest_move_of_a_host_atom_Å": 0.47, "the_cell's_moment_μB": 1, "moment_on_the_guest_μB": 0.56, "highest_filled_orbital": {"eV": 0.1, "percent_on_the_guest": 36}, "lowest_empty_orbital": {"eV": 1.02, "percent_on_the_guest": 32}}, "-1": {"nearest_atoms_Å": {"Ga": [2.82, 2.84, 2.86], "Sb": [2.89, 2.9, 2.91, 3.16, 3.16, 3.17]}, "guest_off_its_site_Å": 2.45, "largest_move_of_a_host_atom_Å": 0.51, "the_cell's_moment_μB": 2, "moment_on_the_guest_μB": 0.94, "highest_filled_orbital": {"eV": 0.49, "percent_on_the_guest": 32}, "lowest_empty_orbital": {"eV": 1.34, "percent_on_the_guest": 20}}}}, "DD-RSH-CAM": {"moments_and_shares": "Hirshfeld's and Voronoi's, in our DFT code", "nearest_atoms_of_the_replaced_atom_Å": {"Sb": [2.64, 2.64, 2.64, 2.64]}, "by_charge": {"+1": {"nearest_atoms_Å": {"Sb": [2.87, 2.88, 2.92, 3.1, 3.16, 3.16], "Ga": [2.88, 2.88, 2.93]}, "guest_off_its_site_Å": 2.45, "largest_move_of_a_host_atom_Å": 0.49, "the_cell's_moment_μB": 0, "highest_filled_orbital": {"eV": -0.17, "percent_on_the_guest": 4}, "lowest_empty_orbital": {"eV": 0.68, "percent_on_the_guest": 36}}, "0": {"nearest_atoms_Å": {"Ga": [2.83, 2.89, 2.9], "Sb": [2.86, 2.86, 2.93, 3.08, 3.17, 3.18]}, "guest_off_its_site_Å": 2.45, "largest_move_of_a_host_atom_Å": 0.53, "the_cell's_moment_μB": 1, "moment_on_the_guest_μB": 0.54, "highest_filled_orbital": {"eV": 0.09, "percent_on_the_guest": 35}, "lowest_empty_orbital": {"eV": 0.95, "percent_on_the_guest": 31}}, "-1": {"nearest_atoms_Å": {"Ga": [2.83, 2.85, 2.86], "Sb": [2.89, 2.9, 2.92, 3.14, 3.15, 3.15]}, "guest_off_its_site_Å": 2.46, "largest_move_of_a_host_atom_Å": 0.56, "the_cell's_moment_μB": 2, "moment_on_the_guest_μB": 0.92, "highest_filled_orbital": {"eV": 0.47, "percent_on_the_guest": 30}, "lowest_empty_orbital": {"eV": 1.27, "percent_on_the_guest": 21}}}}}, "structure": {"host": {"relaxed_in": "r²SCAN+rVV10", "relaxed_by": "our DFT code", "cell": {"a": 6.105}, "sites": [["Ga", "4a", 0, 0, 0], ["Sb", "4c", 0.25, 0.25, 0.25]], "starting_structure": "a calculated one from the Materials Project"}, "defect_in_r²SCAN+rVV10": {"supercell_vectors_Å": [[9.157, 0.0, -9.157], [0.0, 9.157, -9.157], [9.157, 9.157, 0.0]], "the_16_nearest_atoms_from_the_guest_by_charge_Å": {"+1": [["Ga", -1.76, -1.64, 1.55], ["Ga", 1.56, -1.64, -1.75], ["Sb", -0.09, 0.01, 2.89], ["Sb", 2.9, 0.01, -0.09], ["Ga", -1.63, 1.76, -1.64], ["Sb", 0.12, 2.94, 0.13], ["Sb", -0.15, -3.12, -0.15], ["Sb", -3.18, -0.03, -0.15], ["Sb", -0.14, -0.04, -3.18], ["Sb", 2.64, 2.82, 2.64], ["Ga", 4.45, -1.6, 1.37], ["Ga", 1.36, -1.6, 4.45], ["Ga", -1.67, 1.47, 4.45], ["Ga", 4.45, 1.48, -1.67], ["Ga", 1.41, 4.5, -1.61], ["Ga", -1.62, 4.5, 1.41]], "0": [["Ga", -1.58, 1.71, -1.57], ["Ga", -1.79, -1.63, 1.55], ["Ga", 1.56, -1.64, -1.79], ["Sb", 2.89, 0.0, -0.09], ["Sb", -0.09, 0.01, 2.89], ["Sb", 0.17, 2.96, 0.18], ["Sb", -0.14, -3.09, -0.15], ["Sb", -0.11, -0.04, -3.2], ["Sb", -3.21, -0.03, -0.11], ["Sb", 2.61, 2.79, 2.62], ["Ga", 4.44, -1.58, 1.36], ["Ga", 1.36, -1.58, 4.45], ["Ga", 4.44, 1.46, -1.67], ["Ga", -1.68, 1.46, 4.44], ["Ga", 1.39, 4.5, -1.61], ["Ga", -1.62, 4.5, 1.39]], "-1, not settled": [["Ga", -1.59, 1.67, -1.6], ["Ga", 1.56, -1.65, -1.69], ["Ga", -1.71, -1.66, 1.55], ["Sb", -0.05, 0.01, 2.9], ["Sb", 2.91, 0.02, -0.03], ["Sb", 0.16, 2.93, 0.16], ["Sb", -0.1, -3.17, -0.09], ["Sb", -3.18, -0.04, -0.1], ["Sb", -0.1, -0.04, -3.18], ["Sb", 2.62, 2.73, 2.61], ["Ga", 1.36, -1.62, 4.45], ["Ga", 4.45, -1.62, 1.35], ["Ga", -1.6, 4.47, 1.39], ["Ga", 1.4, 4.47, -1.59], ["Ga", -1.65, 1.41, 4.45], ["Ga", 4.46, 1.42, -1.64]]}}}, "notes": {"on all the methods": ["Charges from +1 to −3 were calculated, in a supercell of 54 atoms whose images lie 12.9 Å apart. There, at one mean-value k-point, away from Γ, VASP relaxed 78 defect structures with PBEsol, and then, with r²SCAN+rVV10, the best at each charge that the defect held. A relaxation stops, often at its first step in the second functional, once it is predicted to gain under 4 meV more in the first or 8 meV in the second (16 after its first step), and that gain is counted. One that runs out of steps may have up to 50 meV left. The size correction (after Kumagai and Oba) uses a static permittivity of 16.3. Across a direct gap of only 0.53 eV that permittivity may be too large, and so the correction too small. Of the structures in PBEsol, 48 began from random distortions, at charges of +1, 0, −1 and −2, and four of these came to no usable end. Where PBEsol left other forms near the best there, the lowest few were relaxed in r²SCAN+rVV10 too. Last, one in PBEsol began from the best structure of a nearby charge. That stage found no clearly lower state that is counted. After all that, two more structures were supplied, since other runs of ours suggested a lower state or a further stable charge. At +1 and 0 there were two from an earlier pass of this study's search in PBEsol, at the same charge or the next. Each was relaxed in r²SCAN+rVV10 in the first supercell and, if it was sound there, in the larger one, which decides. At +1 and 0 it gave no clearly lower state that is counted in r²SCAN+rVV10.", "Only the nearest neighbours are listed, so longer bonds may be left out.", "Every value leaves out spin–orbit coupling, which in r²SCAN+rVV10 narrows the host's gap by 0.22 eV (42%).", "The host was relaxed with its symmetry kept. On a coarser k-mesh that both codes took, VASP's gap with the supercell's PAW files differs from our DFT code's in HSE06 by +0.007 eV (+0.8%), and in DD-RSH-CAM by +0.060 eV (+5.9%). The conduction-band bottom is set by our DFT code's gap, so depths below it from VASP's cells would change by as much against VASP's own.", "DD-RSH-CAM's share of exact exchange comes from the electronic permittivity in r²SCAN, and wasn't made self-consistent. Fitted to the screening in the random-phase approximation on r²SCAN's bands, its inverse range is 1.16 Å⁻¹.", "The search can still miss a lower structure. In 91 settled defects of a random sample, twelve further random starting structures at each charge that they held lowered the least energy at some Fermi level by over 0.1 eV in 11, in r²SCAN's first supercell. The median of those falls was 0.4 eV (17% of the gap), and the largest 1.9 eV. Counting unstable charges too, 27 of 424 states fell by over 0.1 eV. This record's values include no such further random structures.", "To scale any error here, 0.1 eV is 11% of this crystal's gap in HSE06. The tests and other runs of ours that the methods' notes cite mostly used earlier builds of the programs."], "on r²SCAN+rVV10": ["Aligned by the mean electrostatic potential, HSE06's valence-band top lies 0.20 eV below r²SCAN+rVV10's, and its conduction-band bottom 0.18 eV above r²SCAN+rVV10's, whose gap is 0.50 eV with the supercell's settings. Unless it is said below, a deep level stays put while those edges move, so its depth changes by that edge's shift.", "With r²SCAN+rVV10, VASP also relaxed the states that are stable or nearly so in a larger supercell, of 128 atoms whose images lie 17.3 Å apart, and corrected them likewise. That changed their energies by +0.19 eV at +1, +0.23 eV at 0, +0.18 eV at 0 with the electron trapped and +0.12 eV at −1. In that cell they and the perfect crystal were last relaxed with four k-points in place of one, which by itself changed their energies by up to 0.09 eV, except that a state with a trapped or a widely spread carrier kept one, and takes that change from a state without it. The results include those changes, while the structures and the relaxation that follows a capture are the first cell's. Any other charge takes the change of the nearest one that was repeated without a trapped carrier. Counting from the valence-band top, the first cell alone gave (+1/0) at 0.34 eV; (0/−1) at 0.83 eV. A still larger cell might move (0/−1) and the formation energy by up to as much again, either way.", "At a charge of +1, it has 3 Ga at 2.86 to 2.91 Å and 6 Sb at 2.89 to 3.18 Å, where Ga had 4 Sb at 2.64 Å (of which 1 Sb is now 4.68 Å away), and lies 2.5 Å off the site. At a charge of 0, with one unpaired electron and 68% of the atoms' spin on one Zr, it has 3 Ga at 2.81 to 2.89 Å and 6 Sb at 2.89 to 3.21 Å, where Ga had 4 Sb at 2.64 Å (of which 1 Sb is now 4.63 Å away), and lies 2.5 Å off the site. At a charge of −1, with two unpaired electrons and 67% of the atoms' spin on one Zr, it has 3 Ga at 2.81 to 2.84 Å and 6 Sb at 2.91 to 3.19 Å, where Ga had 4 Sb at 2.64 Å (of which 1 Sb is now 4.60 Å away), and lies 2.5 Å off the site.", "At a charge of +1 the defect can capture an electron from the conduction-band bottom, which frees 0.49 eV. The atoms then move, by 2.1 amu^½ Å in mass-weighted distance, and give 0.06 eV to phonons, so the emission peaks at 0.43 eV. They relax too little within the cell for the phonons' energy to be told from noise, but by a classical estimate the band is 0.13 eV wide at half its height at 300 K. As it came, that energy is 18 meV, for a Huang–Rhys factor of 3.3, which is only for information. The two states' parabolas cross 0.77 eV up, which is the classical barrier to capture without light. Any error in HSE06's gap passes into these energies. This isn't the light of a transition within Zr's own d or f shells, which wasn't calculated. With so little relaxation the barrier can't be told from noise either. In our tests of an earlier version of this method in GaN, emission peaks were 0.15 to 0.9 eV too low, or 4 to 26% of its gap.", "Where Zr has a partly filled d or f shell, its levels are less sure, since r²SCAN misplaces such a shell. The spin isn't settled, since in the first supercell, with no unpaired electrons the charge of −1 lies only about 0.05 eV higher than with two.", "With the Fermi level at the valence-band top, the formation energy is 6.21 eV at a charge of −3. By these runs that charge is never stable, and in a larger cell the defect may not keep it.", "At a charge of −2, where it isn't stable, the last carriers may be the band's own, which only so small a cell holds near the defect. The level (0/−1) lies inside r²SCAN's own conduction band, and would leave the gap if it moved with that edge to HSE06's.", "The chemical potentials rest on energies at 0 K in r²SCAN+rVV10, by our DFT code, of the elements, the host and any competing phases, each relaxed within its symmetry and searched for lower magnetic states in small cells. Those phases were picked from lists of known and predicted crystals by earlier calculations and learned potentials' estimates, so one may have been missed. Unmeasured cells that seem to be only the host with a little of the guest weren't counted.", "The formation energy depends only on the difference between the two chemical potentials, and other pairs may give the same.", "The potentials depend on a compound of which our lists have no measured structure. If it isn't really so stable, the defect would usually cost less.", "At a charge of +1, 0 and −1 it has moved so far that it is really an interstitial beside a vacancy."], "on HSE06": ["Our DFT code then relaxed the perfect cell and ten of the defect's structures in HSE06, on the same lattice but without dispersion forces. The perfect cell's atoms hardly moved. The valence-band top is the perfect cell's highest level, moved by HSE06's step from its k-point to the true top, and the gap of 0.9 eV is HSE06's by our DFT code.", "At each structure's end our DFT code searched for a lower electronic state, with the net spin free. The atoms were held in that search, so it can miss a state that is lower only once they have moved. For the states that count it found none more than 0.03 eV lower.", "Last, this hybrid relaxed the defect straight from each supplied structure. At +1 that gave the state that counts, whose gain on relaxing is from there. At 0 that gave no clearly lower state that is counted.", "With r²SCAN+rVV10, VASP also relaxed the states that are stable or nearly so in a larger supercell, of 128 atoms whose images lie 17.3 Å apart, and corrected them likewise. That changed their energies by +0.19 eV at +1, +0.23 eV at 0 and +0.12 eV at −1. In that cell they and the perfect crystal were last relaxed with four k-points in place of one, which by itself changed their energies by up to 0.09 eV, except that a state with a trapped or a widely spread carrier kept one, and takes that change from a state without it. HSE06 wasn't run in that cell, and its energies at those charges are given the same changes. A still larger cell might move a level by up to as much again, either way. Any other charge takes the change of the nearest one that was repeated without a trapped carrier. Where its own electron is spread and not trapped, that state takes the change of the one without it. But the hybrid's state takes +0.05 eV at +1 instead, which is r²SCAN+rVV10's change for another of its structures or spins.", "As the Fermi level rises through the gap, the defect's charge goes from +1 to 0, then −1. (+1/0) lies 0.48 eV above the valence-band top and 0.40 eV below the conduction-band bottom. (0/−1) lies 0.71 eV above the valence-band top and 0.17 eV below the conduction-band bottom.", "Counting from the valence-band top, the study from r²SCAN+rVV10's energies, in the same gap, has (+1/0) at 0.39 eV; (0/−1) at 0.71 eV.", "At a charge of +1, it has 4 Sb at 2.79 to 2.83 Å, where Ga had 4 Sb at 2.64 Å, and lies 0.3 Å off the site. At a charge of 0, with one unpaired electron and 55% of the atoms' spin on one Zr, it has 3 Ga at 2.83 to 2.90 Å and 6 Sb at 2.87 to 3.20 Å, where Ga had 4 Sb at 2.64 Å (of which 1 Sb is now 4.62 Å away), and lies 2.4 Å off the site. At a charge of −1, with two unpaired electrons and 47% of the atoms' spin on one Zr, it has 3 Ga at 2.82 to 2.86 Å and 6 Sb at 2.89 to 3.17 Å, where Ga had 4 Sb at 2.64 Å (of which 1 Sb is now 4.58 Å away), and lies 2.4 Å off the site.", "The defect's own relaxation in HSE06 gained 0.02 eV at +1, 0.01 eV at 0, 0.01 eV at −1, 0.01 eV at −2 and 0.03 eV at −3.", "At a charge of 0 the defect can capture a hole from the valence-band top, which frees 0.48 eV. The atoms then rearrange, by 22.6 amu^½ Å in mass-weighted distance, and give 0.07 eV to phonons, so the emission peaks at 0.41 eV. An atom moves by 1.5 Å or more, even to the nearest copy of the final structure. Any error in HSE06's gap passes into these energies. One pair of parabolas doesn't describe so long a move, so the phonons' energy, the Huang–Rhys factor and the barrier can't be trusted. This isn't the light of a transition within Zr's own d or f shells, which wasn't calculated. This hybrid's light, as it's calculated here, wasn't checked against measurement.", "Where Zr has a partly filled d or f shell, its levels are less sure, since its starting structures and spins come mostly from semilocal functionals, and a hybrid too can misplace such a shell.", "The charge 0 is stable by only 0.11 eV, which is within this method's error, so it may not be stable at all.", "At a charge of 0 and −1 it has moved so far that it is really an interstitial beside a vacancy."], "on DD-RSH-CAM": ["Our DFT code then relaxed the perfect cell and ten of the defect's structures in DD-RSH-CAM, on the same lattice but without dispersion forces. The perfect cell's atoms hardly moved. The valence-band top is the perfect cell's highest level, moved by DD-RSH-CAM's step from its k-point to the true top, and the gap of 1.0 eV is DD-RSH-CAM's by our DFT code. DD-RSH-CAM's share of exact exchange falls from 100% at short range to 7% at long range, which is the inverse of the crystal's electronic permittivity, and is half way between at 0.4 Å.", "At each structure's end our DFT code searched for a lower electronic state, with the net spin free. The atoms were held in that search, so it can miss a state that is lower only once they have moved. For the states that count it found none more than 0.03 eV lower.", "Last, this hybrid relaxed the defect straight from each supplied structure. At +1 and 0 that gave no clearly lower state that is counted.", "With r²SCAN+rVV10, VASP also relaxed the states that are stable or nearly so in a larger supercell, of 128 atoms whose images lie 17.3 Å apart, and corrected them likewise. That changed their energies by +0.19 eV at +1, +0.23 eV at 0 and +0.12 eV at −1. In that cell they and the perfect crystal were last relaxed with four k-points in place of one, which by itself changed their energies by up to 0.09 eV, except that a state with a trapped or a widely spread carrier kept one, and takes that change from a state without it. DD-RSH-CAM wasn't run in that cell, and its energies at those charges are given the same changes. A still larger cell might move a level by up to as much again, either way. Any other charge takes the change of the nearest one that was repeated without a trapped carrier. Where its own electron is spread and not trapped, that state takes the change of the one without it.", "As the Fermi level rises through the gap, the defect's charge goes from +1 to 0, then −1. (+1/0) lies 0.33 eV above the valence-band top and 0.68 eV below the conduction-band bottom. (0/−1) lies 0.67 eV above the valence-band top and 0.34 eV below the conduction-band bottom.", "Counting from the valence-band top, the study from r²SCAN+rVV10's energies, in HSE06's gap of 0.9 eV, has (+1/0) at 0.39 eV; (0/−1) at 0.71 eV. That puts (+1/0) 0.49 eV and (0/−1) 0.16 eV below HSE06's conduction-band bottom.", "At a charge of +1, it has 6 Sb at 2.87 to 3.16 Å and 3 Ga at 2.88 to 2.93 Å, where Ga had 4 Sb at 2.64 Å (of which 1 Sb is now 4.60 Å away), and lies 2.4 Å off the site. At a charge of 0, with one unpaired electron and 53% of the atoms' spin on one Zr, it has 3 Ga at 2.83 to 2.90 Å and 6 Sb at 2.86 to 3.18 Å, where Ga had 4 Sb at 2.64 Å (of which 1 Sb is now 4.56 Å away), and lies 2.4 Å off the site. At a charge of −1, with two unpaired electrons and 46% of the atoms' spin on one Zr, it has 3 Ga at 2.83 to 2.86 Å and 6 Sb at 2.89 to 3.15 Å, where Ga had 4 Sb at 2.64 Å (of which 1 Sb is now 4.55 Å away), and lies 2.5 Å off the site.", "The defect's own relaxation in DD-RSH-CAM gained 0.03 eV at +1, 0.02 eV at 0, 0.02 eV at −1, 0.03 eV at −2 and 0.04 eV at −3.", "At a charge of −1 the defect can capture a hole from the valence-band top, which frees 0.67 eV. The atoms then move, by 2.1 amu^½ Å in mass-weighted distance, and give 0.06 eV to phonons, so the emission peaks at 0.61 eV. They relax too little within the cell for the phonons' energy to be told from noise, but by a classical estimate the band is 0.14 eV wide at half its height at 300 K. As it came, that energy is 18 meV, for a Huang–Rhys factor of 3.6, which is only for information. The two states' parabolas cross 1.5 eV up, which is the classical barrier to capture without light. Any error in DD-RSH-CAM's gap passes into these energies. This isn't the light of a transition within Zr's own d or f shells, which wasn't calculated. With so little relaxation the barrier can't be told from noise either. This hybrid's light, as it's calculated here, wasn't checked against measurement.", "Where Zr has a partly filled d or f shell, its levels are less sure, since its starting structures and spins come mostly from semilocal functionals, and a hybrid too can misplace such a shell.", "At a charge of +1, 0 and −1 it has moved so far that it is really an interstitial beside a vacancy."]}, "run_times": ["HSE06 single point, with a search for lower states, in our DFT code, 2 runs (54 atoms): 77 to 175 s each on 8 vCPUs (AMD EPYC).", "HSE06 relaxation, with a search for lower states, in our DFT code, 11 runs (54 atoms): 77 to 2,140 s each on 8 vCPUs (AMD EPYC, Intel Xeon).", "HSE06 band edges of the host in our DFT code (2 atoms): 7 s on 16 vCPUs (AMD EPYC).", "DD-RSH-CAM single point, with a search for lower states, in our DFT code, 2 runs (54 atoms): 216 to 872 s each on 8 vCPUs (AMD EPYC, Intel Xeon).", "DD-RSH-CAM relaxation, with a search for lower states, in our DFT code, 11 runs (54 atoms): 134 to 1,348 s each on 8 vCPUs (AMD EPYC, Intel Xeon).", "DD-RSH-CAM band edges of the host in our DFT code (2 atoms): 6 s on 16 vCPUs (AMD EPYC).", "HSE06 single point of a reference in our DFT code, 2 runs (2 to 4 atoms): 18 to 23 s each on 8 vCPUs (AMD EPYC).", "r²SCAN+rVV10 single point, with a search for lower states, in our DFT code, 4 runs (54 atoms): 44 to 309 s each on 8 vCPUs (AMD EPYC, Intel Xeon).", "r²SCAN+rVV10 single point of a reference in our DFT code, 2 runs (2 to 4 atoms): 6 to 8 s each on 8 vCPUs (AMD EPYC).", "G₀W₀ of the host in our DFT code (2 atoms): 26 s on 16 vCPUs (Intel Xeon).", "G₀W₀ of a doped supercell in our DFT code (54 atoms): 77 s on 16 vCPUs (AMD EPYC)."]}